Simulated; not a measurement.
{"formula": "SrFeO3", "space_group": "C2/m", "property": "Bader charges", "method": {"name": "r²SCAN+U (U = 2.5 eV on Fe), with Bader's analysis of the density", "program": "our DFT code", "known_error": "In our tests on over 100 crystals, our DFT code's and VASP's mean charges of an element differed by 0.01 e in the median, and by about 0.3 e at most, in perchlorates, where our DFT code's match a calculation with all the electrons."}, "notes": ["Sites are numbered by element in the order of the structure's list, and are given only where an element's atoms differ by 0.05 e or more.", "A Bader charge is not an oxidation state: in a salt it's usually smaller, and in an alloy it also counts how the atoms share the space.", "Our own script averages the atoms' charges, and gives any maximum of the density on a bond between two like atoms of a non-metal or metalloid to those atoms.", "Electrons between the atoms, as in an electride, count as an atom's unless the density has a maximum there.", "The remaining notes are on the crystal's structure and ground state.", "r²SCAN+U can choose the wrong magnetic order, or give one to a crystal that really has none."], "caution": "The crystal's structure or ground state is in some doubt; see the notes after the results.", "values": {"mean_charges_e": {"Sr": 1.65, "Fe": 1.95, "O": -1.2}, "charges_of_unlike_sites_e": {"Fe1": 1.99, "Fe2": 1.95, "Fe3": 1.9, "Fe4": 1.96, "O1": -1.23, "O2": -1.19, "O3": -1.16, "O4": -1.2, "O5": -1.24, "O6": -1.15}, "mean_basin_volumes_Å3": {"Sr": 15.6, "Fe": 6.6, "O": 12.2}}, "structure": {"cell": {"a": 9.487, "b": 5.478, "c": 13.625, "beta": 90.99}, "sites": [["Sr", "4i", 0.0029, 0, 0.2524], ["Sr", "4i", 0.3316, 0, 0.4097], ["Sr", "4i", 0.3387, 0, 0.0897], ["Fe", "2a", 0, 0, 0], ["Fe", "2c", 0, 0, 0.5], ["Fe", "4i", 0.3266, 0, 0.8454], ["Fe", "4i", 0.3374, 0, 0.6569], ["O", "4i", 0.1501, 0, 0.9075], ["O", "4i", 0.1819, 0, 0.5731], ["O", "4i", 0.4864, 0, 0.7518], ["O", "8j", 0.0734, 0.254, 0.4133], ["O", "8j", 0.0958, 0.2472, 0.0755], ["O", "8j", 0.2448, 0.2688, 0.2601]], "relaxed_in": "r²SCAN+U (U = 2.5 eV on Fe)", "starting_structure": "a calculated one from the Alexandria database"}, "ground_state": {"method": "r²SCAN+U", "program": "our DFT code", "energy_above_hull_meV_per_atom": 24, "magnetic_order": "ferrimagnetic"}, "notes_on_the_results": {"notes": ["The remaining notes are on the crystal's structure and ground state.", "The crystal lies 24 meV per atom above another structure of this formula, one from the Materials Project in space group Pm-3m.", "The crystal comes out as a metal with its U, which suits insulators: a U favours moments, and an order of charges or orbitals that would open a gap can be missed."]}, "run_times": {"this_property": ["Our DFT code, r²SCAN+U single point with Bader charges (30 atoms, 243 k-points, spin-polarised): 95 s on 16 vCPUs (AMD EPYC)."]}}